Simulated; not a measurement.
{"fragment": "Al(C2H5)2Cp", "formula": "AlC9H15", "abbreviations": {"Cp": "cyclopentadienyl, C5H5"}, "face": "Ni₂Al₃(10-11)", "about": "Part of a network of reactions for the thermal atomic layer deposition of Ni2Al3 on itself. The slab was cut from the crystal at rev-vdW-DF2's lattice (a = 4.023, c = 4.895 Å), and is 8.5 Å thick, with its lowest 56% of atoms held and Al outermost. In rev-vdW-DF2 it had the lowest surface energy of 27 endings of 9 low-index faces that aren't polar, each in its smallest cell, at chemical potentials midway between those of the film's equilibria with its two neighbouring solids. In rev-vdW-DF2's tests of this slab with Cl, CO and an adatom, a finer k-mesh than the energies' moved an energy of adsorption by up to 0.01 eV (0.9%), a wider cell (where the site was the same) by 0.01 eV (0.9%), and more held layers by 0.04 eV (2.9%), where the percentages are of those energies' mean size.", "method": "Plane-wave PAW DFT. rev-vdW-DF2 made the structures and vibrations, from starts that learned potentials proposed, and r²SCAN+rVV10, optB88-vdW and RPBE are single points on those structures. optB88-vdW is close kin to rev-vdW-DF2, so their agreement shows little, and RPBE has no dispersion, so it binds large fragments too weakly. A star marks what is adsorbed. Each fragment is alone in its cell on a clean face, where a film that grows is crowded and rough. Energies are electronic, with no zero-point energy unless they say so. The slab is Al96Ni48, with its lowest 80 atoms held, in a cell of 1.93 nm² by 25 Å, with a dipole correction. Its k-mesh is 2×2 shifted for structures and 3×3 for energies, which are extrapolated from a Gaussian smearing of 0.2 eV. Each energy had a search for lower electronic states. rev-vdW-DF2's also tested for a magnet, and the other methods have spin only where it found one. Free molecules and solids were relaxed in rev-vdW-DF2 too, in cells and meshes of their own, and each method has one cutoff for them and the slab. Atoms count as bonded within 1.22 times the sum of their covalent radii plus 0.1 Å, and hollows of different stacking aren't told apart. Wavenumbers are with the slab held still, so by the reduced mass the stretch of a bond to one of its atoms is too low, by up to about half where that atom is much the lighter.", "search": "The learned potential PET-MAD relaxed 112 starts, which were made by docking it at random sites. It then tried 96 changes to the lowest. Another learned potential relaxed 144 more starts. DFT relaxed 4 of the proposed structures.", "known_errors": ["Against 9 binding energies of H, O and small molecules on Ru, Rh and Ir, derived from measurements, the mean absolute error was 0.33 eV (29% of the mean size) in rev-vdW-DF2, 0.49 (43%) in r²SCAN+rVV10, 0.33 (29%) in optB88-vdW and 0.29 (25%) in RPBE. In rev-vdW-DF2, all of them were too strong. RPBE's error is mostly that of NH₃ and two alkanes, which it binds too weakly or not at all. In rev-vdW-DF2, 7 differences between them of over 0.2 eV (0.61 on average) were 25% off, and 100% had the right sign. So rev-vdW-DF2 missed our pass mark (0.2 eV and 25%, with differences under 50% off and 85% right in sign). Trends between faces are barely tested. No measured case had a halogen, a precursor or a large ligand, or was on Mo or a compound.", "In all 26 whole reactions that were checked against tabulated enthalpies (of metal halides, carbonyls and RuO₄), all four methods put the way from the gaseous precursor to the film too far uphill, by a mean 1.6 to 1.9 eV a molecule (47% to 57% of the mean size). Their spread doesn't show this error, and how it's shared among the steps is unknown.", "A random 75 early fragments were searched again, about three times as hard and from another seed. In rev-vdW-DF2 that found a state over 0.1 eV lower (3% of a mean formation energy) in 6 of them, by at most 0.8 eV. The larger ones among them had had about 50 to 65 starts on PET-MAD, where later ones have 112."], "first_starts_that_became_something_else_on_PET-MAD": {"Al(C2H5)(Cp)* + C2H5*": 13, "Al(cyclo[CH(CH3)CHCHCHCHCH])(C2H5)* + H*": 1, "Al(C2H5)* + (Cp)* + C2H5*": 1}, "adsorption_energy_eV": {"reaction": "Al(C2H5)2Cp(g) → Al(C2H5)2(Cp)*", "rev-vdW-DF2": -2.05, "r²SCAN+rVV10": -2.14, "optB88-vdW": -2.1, "RPBE": -0.53, "range": "1.61 eV, 94% of their mean size (0.09 eV without RPBE)", "signs": "agree"}, "formation_energy_eV": {"reaction": "Al(solid) + 9 CH4(g) → Al(C2H5)2(Cp)* + 10.5 H2(g)", "rev-vdW-DF2": 6.58, "r²SCAN+rVV10": 7.53, "optB88-vdW": 6.31, "RPBE": 9.21, "range": "2.90 eV, 39% of their mean size (1.22 eV without RPBE)", "signs": "agree"}, "desorption": {"about": "Whole, by detailed balance with an ideal gas, assuming that every collision sticks with no barrier, on 15 sites a nm². It may react sooner. The adsorbate's atoms vibrate harmonically on a rigid slab, with imaginary modes and those under 50 cm⁻¹ raised to that, which understates the entropy of what is loosely bound.", "°C": [200, 300, 400], "rev-vdW-DF2_zero_point_change_on_adsorbing_eV": -0.07, "free_energy_of_adsorption_at_10_Pa_eV": {"rev-vdW-DF2": [-0.65, -0.35, -0.05], "r²SCAN+rVV10": [-0.73, -0.44, -0.14], "optB88-vdW": [-0.7, -0.4, -0.1]}, "log10_rate_constant_per_s": {"rev-vdW-DF2": [-3.1, 0.7, 3.4], "r²SCAN+rVV10": [-4.0, 0.0, 2.7], "optB88-vdW": [-3.6, 0.3, 3.0], "range": [0.9, 0.7, 0.7]}, "unbound_at_this_structure_or_too_weakly_bound_for_a_rate_in": ["RPBE"]}, "in_rev-vdW-DF2": {"bonded": "Al to 4 Al; C to 1 Al (×3)", "bonds_to_the_slab_Å": {"Al1–Al(s)": [2.69, 2.96, 2.96, 3.0], "C20–Al(s)": [2.08], "C22–Al(s)": [2.13], "C24–Al(s)": [2.08]}, "own_bonds_Å": {"Al1–C2": 2.01, "C2–C5": 1.53, "Al1–C9": 2.01, "C9–C12": 1.53, "C16–C18": 1.37, "C18–C20": 1.49, "Al1–C22": 2.47, "C20–C22": 1.57, "C16–C24": 1.48, "C22–C24": 1.57}, "bader_charge_e": -1.84, "bader_charges_e": {"Al1": 1.68, "C2": -0.64, "C5": 0.03, "C9": -0.63, "C12": 0.03, "C16": -0.13, "C18": -0.13, "C20": -0.54, "C22": -0.74, "C24": -0.54}, "work_function_eV": {"clean": 3.88, "with_it": 3.81}, "largest_move_of_a_slab_atom_Å": 0.29, "wavenumbers_cm-1": "39 62 68 73 75 85 102 116 118 121 155 170 216 217 233 234 285 324 356 497 541 542 555 584 624 678 722 758 806 840 874 880 899 918 925 933 951 979 981 985 987 1074 1100 1107 1152 1155 1191 1204 1208 1231 1307 1352 1357 1383 1390 1430 1433 1441 1448 1486 2836 2878 2879 2899 2900 2925 2926 2949 2950 2951 2952 2975 2980 3078 3097", "poses_and_their_eV_above_it_on_the_structures_mesh": [["Al to 4 Al; C to 1 Al (×3)", 0.0], ["Al to 2 Al; C to 1 Al (×5)", 0.06], ["Al to 3 Al; C to 1 Al (×3)", 0.19]], "structure_Å": "Al1 0.00 0.00 2.16; C2 -0.75 -1.53 3.24; H3 -1.10 -1.04 4.17; H4 -1.66 -1.95 2.77; C5 0.24 -2.64 3.57; H6 0.59 -3.16 2.66; H7 1.14 -2.26 4.08; H8 -0.20 -3.41 4.23; C9 1.12 1.29 3.23; H10 1.17 2.29 2.76; H11 0.53 1.43 4.16; C12 2.53 0.80 3.57; H13 3.14 0.67 2.66; H14 3.07 1.51 4.22; H15 2.52 -0.17 4.09; C16 -3.56 3.20 2.49; H17 -3.92 4.19 2.77; C18 -4.32 2.06 2.49; H19 -5.37 2.02 2.77; C20 -3.54 0.86 2.08; H21 -3.70 -0.02 2.72; C22 -2.06 1.37 2.10; H23 -1.64 1.09 3.09; C24 -2.15 2.93 2.08; H25 -1.40 3.42 2.72; Al(s) -0.81 -1.73 -0.10; Al(s) 1.28 1.40 -0.10; Al(s) -1.44 0.96 0.11; Al(s) 1.83 -1.23 0.13; Al(s) -4.23 0.44 0.17; Al(s) -2.02 3.74 0.17"}, "doubts": ["Some of these results are doubtful; see the notes after them."], "notes_on_the_results": {"doubts": ["It has a ring that lies on the slab, and holds its Al by only one carbon, so it's well on the way to splitting.", "In DFT 1 of its 4 starts didn't stay whole, and the lowest of those became Al(C2H5)2* + (Cp)*, so this minimum may be a high and short-lived one, whose energy is no guide to how strongly the face binds it."]}, "run_times": ["a search for a fragment's poses with the learned potential PET-MAD (169 atoms): 2,144 s on 16 vCPUs (AMD EPYC).", "relaxations with a learned potential, and not DFT (169 atoms): 20 s on one shared H100.", "rev-vdW-DF2 relaxation of a slab, 5 runs (144 to 169 atoms): 128 to 657 s each on 16 vCPUs (Intel Xeon).", "rev-vdW-DF2 single point on a slab, with a search for lower electronic states, 4 runs (144 to 169 atoms): 90 to 1,396 s each on 16 vCPUs (AMD EPYC, Intel Xeon).", "r²SCAN+rVV10 single point on a slab, with a search for lower electronic states, 2 runs (144 to 169 atoms): 313 to 366 s each on 16 vCPUs (AMD EPYC, Intel Xeon).", "optB88-vdW single point on a slab, with a search for lower electronic states, 2 runs (144 to 169 atoms): 227 to 379 s each on 16 vCPUs (Intel Xeon).", "RPBE single point on a slab, with a search for lower electronic states, 2 runs (144 to 169 atoms): 75 to 150 s each on 16 vCPUs (AMD EPYC, Intel Xeon).", "rev-vdW-DF2 force constants of an adsorbate by finite differences in the DFT code, 5 runs (169 atoms): 1,043 to 2,260 s each on 16 vCPUs (AMD EPYC, Intel Xeon)."]}